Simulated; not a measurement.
{"formula": "Li3TaO4", "space_group": "P2/c", "property": "Seebeck coefficient against doping and temperature", "of": {"carriers": "electrons"}, "method": {"name": "Boltzmann equation at a constant relaxation time, on HSE06's bands with spin–orbit coupling, as our own script fitted them to its levels and r²SCAN's", "program": "The DFT code and BoltzTraP2 26.3.1", "known_error": "In our only tests with gaps over 1 eV in r²SCAN, on three oxides and TiCoSb, whose gaps reach 2.2 eV, it fell short of all 14 measured coefficients, typically by a third. Our checks add no k-points between the lines that a note describes, so a value can occasionally be off by several times what they show, above all where many bands cross near an edge, as in a supercell."}, "notes": ["Each mass is that of one parabolic band with as many electrons and the same conductivity or Seebeck coefficient.", "The values without an axis are for grains of all orientations side by side. In so low a symmetry the axes are the conductivity's principal ones, which are found anew at each doping and temperature.", "While one sign of carrier conducts, the coefficient depends on how the relaxation time changes with energy, and not on its length. The second set of values has scattering in proportion to the density of states, which in doped crystals missed measurements by more, nearly always falling short, and sometimes had the wrong sign.", "Doping only moves the Fermi level in the static crystal's bands, which is crude at 10²¹ per cm³. Phonon drag and polarons are left out, and whether the crystal can be so doped or so heated isn't calculated.", "The remaining notes are on the crystal's structure and ground state.", "In a wide-gap oxide of Ti, V, Nb, Ta, Mo or W, the gap in r²SCAN is typically 0 to 15% below the measured edge of absorption, by our tests."], "caution": "Some of these results are doubtful; see the notes after them.", "structure": {"cell": {"a": 6.007, "b": 5.983, "c": 12.771, "beta": 103.52}, "sites": [["Li", "2e", 0, 0.109, 0.25], ["Li", "2e", 0, 0.6668, 0.25], ["Li", "2f", 0.5, 0.6199, 0.25], ["Li", "4g", 0.1249, 0.1253, 0.5828], ["Li", "4g", 0.1739, 0.3767, 0.0915], ["Li", "4g", 0.3248, 0.125, 0.9245], ["Ta", "2f", 0.5, 0.0903, 0.25], ["Ta", "4g", 0.3008, 0.3773, 0.4164], ["O", "4g", 0.0928, 0.386, 0.9119], ["O", "4g", 0.0964, 0.1393, 0.4207], ["O", "4g", 0.2595, 0.1136, 0.7451], ["O", "4g", 0.2711, 0.3612, 0.2583], ["O", "4g", 0.4291, 0.3878, 0.5746], ["O", "4g", 0.4352, 0.1413, 0.0919]], "relaxed_in": "r²SCAN", "starting_structure": "a calculated one from the Materials Project"}, "values": {"net_doping_per_cm3": [1e+18, 1e+19, 1e+20, 1e+21], "seebeck_coefficient_microvolt_per_K": {"300 K": [-712, -514, -316, -129], "600 K": [-777, -578, -380, -184], "900 K": [-809, -611, -412, -214]}, "seebeck_coefficient_with_scattering_by_density_of_states_microvolt_per_K": {"300 K": [-678, -480, -282, -95], "600 K": [-746, -548, -350, -156], "900 K": [-785, -587, -389, -192]}, "seebeck_coefficient_by_axis_microvolt_per_K": {"best conducting": {"300 K": [-724, -526, -328, -142], "600 K": [-788, -589, -391, -194], "900 K": [-814, -616, -417, -217]}, "second": {"300 K": [-699, -501, -303, -111], "600 K": [-784, -586, -388, -194], "900 K": [-822, -624, -425, -229]}, "third": {"300 K": [-710, -512, -314, -127], "600 K": [-751, -553, -354, -155], "900 K": [-784, -586, -387, -188]}}, "conductivity_over_relaxation_time_1e18_per_ohm_m_s": {"300 K": [0.0071, 0.071, 0.7, 6.4], "600 K": [0.0056, 0.056, 0.56, 5.1], "900 K": [0.0045, 0.045, 0.44, 4.1]}, "conductivity_over_relaxation_time_by_axis_1e18_per_ohm_m_s": {"best conducting": {"300 K": [0.0084, 0.084, 0.84, 8.2], "600 K": [0.0073, 0.073, 0.73, 7.0], "900 K": [0.0061, 0.061, 0.6, 5.7]}, "second": {"300 K": [0.0069, 0.069, 0.68, 5.8], "600 K": [0.0048, 0.048, 0.48, 4.4], "900 K": [0.004, 0.04, 0.4, 3.8]}, "third": {"300 K": [0.006, 0.06, 0.59, 5.3], "600 K": [0.0047, 0.047, 0.46, 4.0], "900 K": [0.0033, 0.033, 0.33, 2.9]}}, "fermi_level_above_the_conduction_band_bottom_eV": {"300 K": [-0.16, -0.1, -0.04, 0.04], "600 K": [-0.37, -0.25, -0.12, 0.01], "900 K": [-0.59, -0.41, -0.23, -0.04]}, "conductivity_mass_in_electron_masses": {"300 K": [4.0, 4.0, 4.0, 4.4], "600 K": [5.0, 5.0, 5.1, 5.5], "900 K": [6.3, 6.3, 6.4, 6.8]}, "seebeck_mass_in_electron_masses": {"300 K": [5.4, 5.4, 5.4, 4.9], "600 K": [4.5, 4.5, 4.4, 4.2], "900 K": [3.8, 3.8, 3.8, 3.6]}, "highest_power_factor_over_relaxation_time_1e10_W_per_m_K2_s": {"300 K": 11, "600 K": 17, "900 K": 19}, "doping_at_that_power_factor_per_cm3": {"300 K": 6e+20, "600 K": 1e+21, "900 K": 1e+21}, "seebeck_coefficient_at_that_power_factor_microvolt_per_K": {"300 K": -167, "600 K": -184, "900 K": -214}, "gap_of_these_bands_eV": 6.19}, "ground_state": {"method": "r²SCAN", "program": "dft", "energy_above_hull_meV_per_atom": 0, "magnetic_order": "none"}, "notes_on_the_results": {"notes": ["The bands are r²SCAN's, corrected by a fit to HSE06's own levels at 36 k-points. Near the edges the fit misses a point that is left out of it by about 2 meV, on average.", "The bands have a gap of 6.19 eV, against a gap of 5.09 eV in r²SCAN with spin–orbit coupling.", "The sums count the calculated bands' states within 1.2 eV of the band edges, with BoltzTraP2's limit on the Fermi function's argument (fd._FD_XMAX) set to 60. For the second set, our script finds the mean squared velocity at each energy in bins of 0.005 meV, on up to eight randomly shifted k-meshes.", "BoltzTraP2 interpolated the bands from 1,336 k-points that symmetry leaves distinct, and misses further points near the edges by about 1 meV. The crystal's lattice planes lie up to 12.4 Å apart, so each k-point near a band edge was put on a line of 16 across the zone, at right angles to those planes. As a check, the sums were repeated with lines of half as many, and with a Fourier series that is smoother from one line to the next, each time with other random shifts. That changes the given tables of Seebeck coefficients and conductivities by 1% or less, with a coefficient's size taken as at least 86 μV/K and at most 500.", "The highest power factor is sought among the dopings of 10¹⁷ to 10²¹ per cm³ that give the coefficient the carriers' own sign, and leave the Fermi level within 0.5 eV of the gap. At 600 and 900 K it is still rising at one of those limits."]}, "run_times": {"this_property": ["r²SCAN+SOC single point with band energies, 28 runs (48 atoms, 24 k-points): from 49 s (bands at 6 k-points) to 5.9 min (bands at 53 k-points) on 16 vCPUs, summing to 77 min.", "Gaussian-process model of a hybrid's correction to the bands, 3 runs: 1 to 3 s each on 4 vCPUs (Intel Xeon), summing to 6 s.", "HSE06+SOC single point with band energies, 5 runs (48 atoms, 12 k-points, bands at 6 k-points, light settings): 3.0 to 4.2 min each on 32 vCPUs (AMD EPYC), summing to 17 min.", "BoltzTraP2, band interpolation and Boltzmann transport, 3 runs (48 atoms, 42 bands): from 62 s (672 irreducible k-points) to 91 s (1,336 irreducible k-points) on 4 vCPUs (Intel Xeon), summing to 3.9 min.", "Together these used 30 vCPU-hours."]}}